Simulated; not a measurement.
{"formula": "BaCuAlGe2", "space_group": "I-4m2", "property": "relaxed structure and formation energy", "method": {"name": "r²SCAN", "program": "dft", "known_error": "On alloys and other crystals with few anions or none in our tests, it missed measured formation enthalpies by 0.05 eV per atom and volumes by 1.5% on average. Its competing phases and elements may have used any of our builds. Put on one zero, their energies agreed within 0.13 meV per atom in nine of ten, but about one magnetic run in fifty ended in another state."}, "notes": ["A learned potential took the relaxation's first steps, and DFT finished it. No distortion of lower symmetry was looked for, except any that an order of spins or orbitals brings, so the crystal may be unstable against one.", "The hull is built from a list of measured and predicted phases of these elements, in the same method. Most of those were relaxed by a learned potential and then loosely by DFT, which in a few left the potential's cell as it was.", "In our tests the cohesive energies of 22 transition metals missed by 0.4 eV per atom on average, and a compound carries its elements' errors in proportion.", "The states at the Fermi level are averaged over about 0.1 eV.", "The formation energy is relative to bcc Ba, fcc Cu, fcc Al and diamond Ge.", "Our list of phases has no other structure of this formula, so none was compared."], "structure": {"cell": {"a": 4.417, "c": 10.784}, "sites": [["Ba", "2a", 0, 0, 0], ["Cu", "2c", 0, 0.5, 0.25], ["Al", "2d", 0, 0.5, 0.75], ["Ge", "4e", 0, 0, 0.374]], "relaxed_in": "r²SCAN", "before_relaxation": {"source": "a calculated one from the Alexandria database", "space_group": "I-4m2", "cell": {"a": 4.425, "c": 11.058}, "sites": [["Ba", "2a", 0, 0, 0], ["Cu", "2c", 0, 0.5, 0.25], ["Al", "2d", 0, 0.5, 0.75], ["Ge", "4e", 0, 0, 0.3739]]}}, "values": {"formation_energy_eV_per_atom": -0.387, "energy_above_hull_meV_per_atom": 90, "cohesive_energy_eV_per_atom": 3.84, "band_gap_eV": 0.0, "states_at_fermi_level_per_eV_per_atom": 0.21, "unenhanced_sommerfeld_coefficient_mJ_per_K2_per_mol_of_atoms": 0.5, "density_g_per_cm3": 5.89, "volume_Å3_per_atom": 21.04, "magnetic_order": "none", "dimensions_of_bonding": 3, "is_polar": false, "nearest_neighbours_Å": {"Al–Ge": 2.58, "Cu–Ge": 2.58, "Ba–Ge": 3.41}, "neighbours": {"Ba": "8 Ge at 3.41 Å, 4 Cu at 3.49 Å and 4 Al at 3.49 Å [2 more Ge at 4.03 Å]", "Cu": "4 Ge at 2.58 Å, 4 Al at 3.12 Å and 4 Ba at 3.49 Å", "Al": "4 Ge at 2.58 Å, 4 Cu at 3.12 Å and 4 Ba at 3.49 Å", "Ge": "2 Cu at 2.58 Å, 2 Al at 2.58 Å, 1 Ge at 2.72 Å and 4 Ba at 3.41 Å [1 more Ba at 4.03 Å]"}, "lowest_mixture_of_other_formulas": [{"formula": "BaGe2", "space_group": "Pnma", "share_of_atoms": 0.433, "formation_energy_eV_per_atom": -0.631, "structure_is_from": "the Materials Project"}, {"formula": "Cu9Al4", "space_group": "P-43m", "share_of_atoms": 0.289, "formation_energy_eV_per_atom": -0.23, "structure_is_from": "the Materials Project"}, {"formula": "BaAl2Ge2", "space_group": "Pnma", "share_of_atoms": 0.278, "formation_energy_eV_per_atom": -0.495, "structure_is_from": "the Materials Project"}], "energy_above_that_mixture_meV_per_atom": 90}, "notes_on_the_results": {"notes": ["No moments survive from a start with parallel spins.", "Its electrons could fill whole bands, but these overlap the next by at least 0.72 eV."]}, "run_times": {"relaxation_and_ground_state": ["The learned potential PET-MAD, first guess at the structure, which DFT may not use (5 atoms): 11 s on 4 vCPUs (AMD EPYC).", "r²SCAN single point, 4 runs (5 atoms): from 6 s (288 k-points, light settings) to 12 s (864 k-points) on 4 vCPUs (AMD EPYC), summing to 38 s.", "r²SCAN relaxation, 2 runs (5 atoms): 21 s (400 k-points, 7 steps) and 24 s (864 k-points, 5 steps) on 4 vCPUs (AMD EPYC).", "r²SCAN single point with band energies (5 atoms, 512 k-points, bands at 184 k-points): 22 s on 4 vCPUs (AMD EPYC).", "Together these used 7.7 vCPU-minutes."]}}